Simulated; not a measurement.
{"formula": "Ba3Te2S", "space_group": "P-3m1", "property": "dielectric response", "method": {"name": "r²SCAN perturbation theory for the field, and r²SCAN+rVV10 finite displacements for the vibrations, at 0 K", "program": "dft", "known_error": "In our tests against measurements, in r²SCAN, electronic permittivities of main-group and closed-shell compounds were typically 4% too high (65 crystals), and static ones under 20 were 4% off (85, mostly measured at room temperature)."}, "notes": ["The indices and the reflectance, at normal incidence, hold well below the gap and above the vibrations, and the polarisability is by Clausius and Mossotti's relation. A single permittivity is a mean over directions, and the single index and the reflectance follow from the mean electronic permittivity. The principal indices are listed lowest first, and the birefringence is their spread.", "Tensors have x along a and y in the plane of a and b, and a Born tensor is that of the atom at its site's listed position, with a row for each direction of the field. An element's sites are numbered in the structure's order.", "The listed frequencies are harmonic, at Γ and transverse, with each degenerate set given once. Stability away from Γ wasn't calculated.", "The values leave out spin–orbit coupling.", "The remaining notes are on the crystal's structure and ground state.", "The gap in r²SCAN+rVV10 is typically 20 to 30% too narrow, by our tests.", "With spin–orbit coupling a gap in r²SCAN+rVV10 is usually too narrow, so it needn't be nearer the real one than the gap without."], "values": {"static_permittivity": 12.0, "electronic_permittivity": 5.15, "ionic_permittivity": 6.84, "refractive_index": 2.27, "principal_refractive_indices": [2.264, 2.272, 2.272], "birefringence": 0.008, "reflectance_below_the_gap": 0.151, "electronic_polarisability_Å3_per_formula_unit": 32.7, "static_permittivity_tensor": [[12.1, 0, 0], [0, 12.1, 0], [0, 0, 11.8]], "electronic_permittivity_tensor": [[5.16, 0, 0], [0, 5.16, 0], [0, 0, 5.13]], "born_charges_e": [{"site": "Ba1", "mean": 2.46, "tensor": [[2.46, 0, 0], [0, 2.46, 0], [0, 0, 2.45]]}, {"site": "Ba2", "mean": 2.6, "tensor": [[2.58, 0, 0], [0, 2.58, 0], [0, 0, 2.64]]}, {"site": "Te", "mean": -2.44, "tensor": [[-2.44, 0, 0], [0, -2.44, 0], [0, 0, -2.46]]}, {"site": "S", "mean": -2.77, "tensor": [[-2.74, 0, 0], [0, -2.74, 0], [0, 0, -2.81]]}], "infrared_active_frequencies_cm-1": [63, 93, 99, 113, 145, 190], "permittivity_that_each_adds": [0.12, 0.49, 2.64, 1.41, 1.85, 0.32], "other_optical_frequencies_cm-1": [57, 82, 92, 137], "highest_polar_longitudinal_frequency_cm-1": 216}, "structure": {"cell": {"a": 4.8, "c": 11.829}, "sites": [["Ba", "1a", 0, 0, 0], ["Ba", "2d", "1/3", "2/3", 0.3535], ["Te", "2d", "1/3", "2/3", 0.8234], ["S", "1b", 0, 0, 0.5]], "relaxed_in": "r²SCAN+rVV10", "starting_structure": "a calculated one from the Open Quantum Materials Database"}, "ground_state": {"method": "r²SCAN+rVV10", "program": "dft", "energy_above_hull_meV_per_atom": 28, "magnetic_order": "none"}, "notes_on_the_results": {"notes": ["Of the 6.84 that the ions add to the mean permittivity, 2.64 comes from the vibration at 99 cm⁻¹ (kinetic energy 56% Te and 44% Ba), 1.85 from that at 145 cm⁻¹ (92% S) and 1.41 from that at 113 cm⁻¹ (62% Ba, 26% Te and 11% S). The lowest vibration that adds 0.1 or more is at 63 cm⁻¹ (89% Ba), and adds 0.12. The polar vibrations' mean frequency, weighted by what each adds and taken over inverse squares, is 110 cm⁻¹.", "The lowest optical vibration's kinetic energy is 65% Ba and 35% Te, and the highest one's 81% S and 14% Ba.", "The structure's symmetry forbids piezoelectricity."]}, "run_times": {"this_property": ["r²SCAN+rVV10 finite-difference Γ-point phonons with their ground state (6 atoms, 72 k-points): 21 s on 16 vCPUs (AMD EPYC).", "r²SCAN DFPT permittivity and Born charges with their ground state (6 atoms, 72 k-points, further k-points of its own for the field's response): 48 s on 4 vCPUs (AMD EPYC).", "Together these used 8.8 vCPU-minutes."]}}